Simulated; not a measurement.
{"formula": "Sc5Ge3S", "space_group": "P6_3/mcm", "property": "surface energy and work function", "of": {"face": "(0 0 0 1)", "terminations": ["Sc2S, with Sc3Ge3 at 1.53 Å beneath it as cut", "Sc3Ge3, with Sc2S at 1.53 Å beneath it as cut"]}, "method": {"name": "r²SCAN on a slab", "program": "dft", "known_error": "In our r²SCAN tests, work functions were 0.2 eV too low on average and up to 0.7 (37 faces of 16 crystals), and five elements' mean surface energies within 21% of measurement; compounds' are untested."}, "notes": ["The slab was started in the crystal's magnetic order, and no other was tried at the face.", "The surface stress is rough: in our test on one face of a metal, it went from 0.8 to 1.9 N/m with the mesh and the thickness.", "The cut breaks 24.9 Sc–Sc (3.06 to 3.67 Å), 21.3 Sc–Ge (2.90 to 3.28 Å) and 5.3 Sc–S (2.54 Å) bonds per nm², for the two new faces together.", "The slab's two sides differ, so its energy and stress are their means, and any pair of numbers is in the order of the terminations.", "The slab is bare and stoichiometric. A learned potential (PET-OMat) chose its cut and starting positions, from which r²SCAN relaxed it, with its middle held. A reconstruction may have been missed, and no other thickness was tried."], "structure": {"cell": {"a": 8.064, "c": 6.116}, "sites": [["Sc", "4d", "1/3", "2/3", 0], ["Sc", "6g", 0.2513, 0, 0.25], ["Ge", "6g", 0.6005, 0, 0.25], ["S", "2b", 0, 0, 0]], "relaxed_in": "r²SCAN", "starting_structure": "a guess, made by putting other elements into another crystal's structure, and relaxing or resizing it with learned potentials", "slab": {"atoms": 36, "thickness_A": 12.2, "surface_cell": {"a": 8.06, "b": 8.06, "gamma": 120.0}}}, "values": {"mean_surface_energy_J_per_m2": 1.33, "work_function_eV": [2.63, 3.95], "mean_tensile_surface_stress_averaged_over_directions_N_per_m": 0.5, "outer_atoms_move_out_from_slab_middle_A": [{"Sc": -0.11, "S": 0.2}, {"Sc": -0.22, "Ge": -0.2}]}, "ground_state": {"method": "r²SCAN", "program": "dft", "energy_above_hull_meV_per_atom": 0, "magnetic_order": "none"}, "notes_on_the_results": {"notes": ["Another cut of this face gives 1.3 J/m²."]}, "run_times": {"this_property": ["The learned potential PET-OMat, first guess at the structure, which DFT may not use (18 atoms): 10 s on 4 vCPUs (AMD EPYC).", "The learned potential PET-OMat, screening and relaxations of candidate slabs, 4 runs: from 62 s (at most 96 atoms, 1 face) to 3.1 min (at most 96 atoms, 11 faces) on 16 vCPUs (AMD EPYC), summing to 7.1 min.", "r²SCAN relaxation in a fixed cell, 5 runs (spin-polarised, cell with vacuum): from 60 s (36 atoms, 25 k-points, 4 steps) to 4.6 min (90 atoms, 12 k-points, 6 steps) on 16 vCPUs (AMD EPYC), summing to 13 min.", "r²SCAN single point, 9 runs (spin-polarised): from 47 s (18 atoms, 539 k-points) to 6.1 min (90 atoms, 24 k-points, cell with vacuum) on 16 vCPUs (AMD EPYC), summing to 28 min.", "Together these used 13 vCPU-hours.", "These runs were for 5 cuts of its faces together."]}}